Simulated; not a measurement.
{"formula": "MgCr2F12", "space_group": "P-1", "property": "magnetic ground state among collinear orders", "method": {"name": "r²SCAN+U+rVV10 (U = 1 eV on Cr)", "program": "dft", "known_error": "On oxides and halides with a U in our tests, it told rightly whether a magnet has a net moment or is an antiferromagnet in 158 of 184, missed measured ordered moments by 0.3 μB on average, and gave an order to 10 of 11 that really have none. Its competing phases and elements may have used any of our builds. Put on one zero, their energies agreed within 0.13 meV per atom in nine of ten, but about one magnetic run in fifty ended in another state."}, "notes": ["The moments are spins alone, and a site's is that within a sphere whose radius is about 0.4 of its atom's shortest bond.", "A label such as F1 counts that element's sites, in the structure's order.", "In our tests on five chlorides and bromides, the gap in r²SCAN with a U was up to 1.5 eV too narrow. We have tested no fluoride, whose gap may be several eV too narrow."], "caution": "Some of these results are doubtful; see the notes after them.", "structure": {"cell": {"a": 4.777, "b": 4.816, "c": 8.798, "alpha": 89.82, "beta": 90.69, "gamma": 119.48}, "sites": [["Mg", "1a", 0, 0, 0], ["Cr", "2i", 0.3391, 0.6636, 0.2623], ["F", "2i", 0.0365, 0.6639, 0.361], ["F", "2i", 0.0452, 0.3469, 0.1343], ["F", "2i", 0.3133, 0.9494, 0.1316], ["F", "2i", 0.356, 0.3095, 0.8711], ["F", "2i", 0.3639, 0.0399, 0.6287], ["F", "2i", 0.3723, 0.3742, 0.3589]], "relaxed_in": "r²SCAN+U+rVV10 (U = 1 eV on Cr)", "starting_structure": "a calculated one from the Alexandria database"}, "values": {"magnetic_order": "ferromagnetic", "kind_of_order_is_decided_in_this_method": false, "net_moment_μB_per_formula_unit": 2.0, "magnetisation_T": 0.13, "site_moments_μB": {"Cr": 0.84, "F1": -0.03}, "list_of_orders": [{"order": "parallel spins", "energy_meV_per_magnetic_atom": 0}, {"order": "spins opposed in none of the Cr–Cr pairs at 4.78 Å, none at 4.82 Å, none at 4.95 Å and all at 5.36 Å", "energy_meV_per_magnetic_atom": 0.1}, {"order": "spins opposed in all of the Cr–Cr pairs at 4.78 Å, none at 4.82 Å, none at 4.95 Å and all at 5.36 Å", "energy_meV_per_magnetic_atom": 0.3}, {"order": "spins opposed in all of the Cr–Cr pairs at 4.78 Å, none at 4.82 Å, none at 4.95 Å and none at 5.36 Å", "energy_meV_per_magnetic_atom": 0.4}]}, "ground_state": {"method": "r²SCAN+U+rVV10", "program": "dft", "energy_above_hull_meV_per_atom": 0}, "notes_on_the_results": {"notes": ["By their coarse meshes of k-points, the list's energies can be several meV off.", "The lowest orders that were compared lie within 1 meV per magnetic atom of each other, so in this method the crystal would order only below about 10 K, if at all, unless other pairs of spins couple more strongly.", "The magnetic order is undecided, since the lowest states are too close to rank with confidence. One of them has opposed spins and no net moment, and the values are for another.", "This is the lowest state found from 17 collinear starts. The list's distances and energies, per Cr, are from rougher runs with fewer k-points, on the structure relaxed from parallel spins. With the full k-points, and relaxed only where that promised a gain, the best other state lies 0.1 meV per Cr higher. In the rougher runs, an opposed order at +1.6 meV per Cr has a gap in r²SCAN+U+rVV10 that is 0.24 eV wider than parallel spins'. The list leaves out further states, from +0.6 up.", "The electrons with a U may settle in several states, and this is the lowest that a search found in this cell."]}}